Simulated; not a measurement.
{"formula": "Ti2Pt2GaSb", "space_group": "I-42d", "property": "surface energy and band edges", "of": {"face": "(1 0 1)", "terminations": ["Pt, with TiSb at 0.70 Å, Pt at 1.41 Å and TiGa at 2.06 Å beneath it as cut", "TiSb, with Pt at 0.71 Å and TiGa at 1.36 Å beneath it as cut"]}, "method": {"name": "r²SCAN on a slab, with HSE06 for the band edges that are marked so", "program": "dft", "known_error": "In our tests on ten faces, ionisation energies were on average 0.4 eV off in HSE06 and 0.8 in r²SCAN, and up to 1.1 and 1.7 too low (MgO), and seven faces' affinities 0.3 and 0.4 eV off on average, and up to 0.9 and 1.2; the surface energy is untested."}, "notes": ["The band edges are the crystal's own, and leave out the face's states in the gap, which either side may hold.", "The cut breaks 9.7 Ti–Pt (2.56 to 2.71 Å), 9.7 Ti–Sb (3.04 to 3.11 Å), 7.3 Pt–Sb (2.67 Å), 4.8 Ti–Ga (3.04 Å) and 2.4 Pt–Ga (2.60 Å) bonds per nm², for the two new faces together.", "The slab's two sides differ, so its energy and stress are their means, and any pair of numbers is in the order of the terminations.", "The slab is bare and stoichiometric. A learned potential (PET-OMat) chose its cut and starting positions, from which r²SCAN relaxed it, with its middle held. A reconstruction may have been missed.", "The remaining notes are on the crystal's structure and ground state.", "In an intermetallic compound, boride, carbide or silicide of a transition metal, the gap in r²SCAN can be too wide as well as too narrow.", "With spin–orbit coupling a gap in r²SCAN is usually too narrow, so it needn't be nearer the real one than the gap without."], "caution": "Some of these results are doubtful; see the notes after them.", "values": {"mean_surface_energy_J_per_m2": 1.83, "ionisation_energy_eV": [4.67, 4.55], "electron_affinity_eV": [3.74, 3.63], "ionisation_energy_hse06_eV": [4.8, 4.71], "electron_affinity_hse06_eV": [3.38, 3.29], "filled_surface_states_above_valence_top_eV": 0.23, "empty_surface_states_below_conduction_bottom_eV": 0.45, "mean_tensile_surface_stress_averaged_over_directions_N_per_m": 2.0, "outer_atoms_move_out_from_slab_middle_A": [{"Pt": -0.27}, {"Ti": -0.29, "Sb": 0.12}]}, "structure": {"cell": {"a": 6.087, "c": 12.15}, "sites": [["Ti", "8c", 0, 0, 0.2438], ["Pt", "8d", 0.2412, 0.25, 0.125], ["Ga", "4a", 0, 0, 0], ["Sb", "4b", 0, 0, 0.5]], "relaxed_in": "r²SCAN", "starting_structure": "a calculated one from the Open Quantum Materials Database", "slab": {"atoms": 36, "thickness_A": 16.3, "surface_cell": {"a": 6.09, "b": 7.45, "gamma": 114.1}}}, "ground_state": {"method": "r²SCAN", "program": "dft", "energy_above_hull_meV_per_atom": 0, "magnetic_order": "none"}, "notes_on_the_results": {"notes": ["The slab has a gap of at most 0.3 eV, because its faces have states of their own or charge passes between them. Moments or a larger reconstruction could widen the gap and lower the energy.", "The values leave out spin–orbit coupling, which takes the crystal's gap from 0.92 to 0.81 eV, and can move both band edges.", "Another cut of this face gives 1.83 J/m²."]}, "run_times": {"this_property": ["The learned potential PET-OMat, first guess at the structure, which DFT may not use (12 atoms): 7 s on 4 vCPUs (Intel Xeon).", "The learned potential PET-OMat, screening and relaxations of candidate slabs, 3 runs (at most 128 atoms): from 38 s (1 face) to 5.2 min (13 faces) on 16 vCPUs (AMD EPYC), summing to 6.8 min.", "r²SCAN single point, 21 runs: from 26 s (24 atoms, 20 k-points, cell with vacuum) to 6.6 min (60 atoms, 56 k-points, cell with vacuum) on 16 vCPUs, summing to 39 min.", "r²SCAN single point, 7 runs: from 47 s (12 atoms, 150 k-points) to 2.3 min (24 atoms, 105 k-points) on 4 vCPUs (Intel Xeon), summing to 9.2 min.", "r²SCAN relaxation in a fixed cell, 13 runs (cell with vacuum): from 33 s (24 atoms, 12 k-points, 6 steps) to 3.5 min (60 atoms, 25 k-points, 6 steps) on 16 vCPUs, summing to 15 min.", "HSE06 single point with band energies (12 atoms, 75 k-points, bands at 1 k-point): 46 s on 16 vCPUs (Intel Xeon).", "r²SCAN single point with band energies (12 atoms, 75 k-points, bands at 1 k-point): 20 s on 4 vCPUs (Intel Xeon).", "r²SCAN single point with band energies, 3 runs (cell with vacuum): from 77 s (36 atoms, 20 k-points, bands at 20 k-points) to 4.5 min (72 atoms, 15 k-points, bands at 14 k-points) on 16 vCPUs (Intel Xeon), summing to 9.8 min.", "HSE06 single point, 5 runs (cell with vacuum): from 2.5 min (24 atoms, 9 k-points) to 9.8 min (48 atoms, 6 k-points) on 16 vCPUs (Intel Xeon), summing to 25 min.", "Together these used 26 vCPU-hours.", "These runs were for 5 cuts of its faces together."]}}